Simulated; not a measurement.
{"formula": "DyCoC2", "space_group": "Amm2", "property": "Bader charges", "method": {"name": "r²SCAN, with Bader's analysis of the density", "program": "our DFT code", "known_error": "In our tests on ten compounds of lanthanides with 4f in the core, our DFT code's charge on the lanthanide was 0.03 to 0.08 e higher than VASP's, and no other element's differed by more."}, "notes": ["A Bader charge is not an oxidation state: in a salt it's usually smaller, and in an alloy it also counts how the atoms share the space.", "Our own script averages the atoms' charges, and gives any maximum of the density on a bond between two like atoms of a non-metal or metalloid to those atoms.", "Electrons between the atoms, as in an electride, count as an atom's unless the density has a maximum there.", "The remaining notes are on the crystal's structure and ground state.", "The crystal lies 5 meV per atom above another structure of this formula, one built by analogy with a form of SmCoC₂, in space group Cc.", "Dy is calculated as trivalent, with its 4f electrons held in the core, so their moment and levels are left out. Its PAW file is pslibrary's, regenerated with an added f projector that was set by agreement with VASP.", "r²SCAN puts the magnetic metals Cr, Fe and Co too low in energy beside many of their compounds, so one that has been made can seem unstable, most of all where that element is among its competing phases."], "values": {"mean_charges_e": {"Dy": 1.79, "Co": 0.13, "C": -0.96}, "mean_basin_volumes_Å3": {"Dy": 14.2, "Co": 12.2, "C": 10.5}}, "structure": {"cell": {"a": 3.561, "b": 4.467, "c": 5.956}, "sites": [["Dy", "2a", 0, 0, 0], ["Co", "2b", 0.5, 0, 0.3848], ["C", "4e", 0.5, 0.154, 0.693]], "relaxed_in": "r²SCAN", "starting_structure": "a calculated one from the Materials Project"}, "ground_state": {"method": "r²SCAN", "program": "our DFT code", "energy_above_hull_meV_per_atom": 5, "magnetic_order_without_4f_moments": "none"}, "run_times": {"this_property": ["Our DFT code, r²SCAN single point with Bader charges (4 atoms, 4,500 k-points): 41 s on 4 vCPUs (AMD EPYC)."]}}